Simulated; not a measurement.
{"formula": "Ni2MnRhO6", "space_group": "R3", "property": "plasma frequency and Fermi velocity", "method": {"name": "r²SCAN+U (U = 2.4 eV on Ni and 1.7 eV on Mn)", "program": "The DFT code and BoltzTraP2 26.3.1", "known_error": "In our tests on 28 metals, its plasma frequencies missed the measured ones by 13% in the median and were mostly too high, most of all in the magnets Fe and FeSn, at 1.7 and 2.6 times the measured."}, "notes": ["BoltzTraP2 interpolated the bands from 371 irreducible k-points. The sums over the Fermi surface are at 300 K, without spin–orbit coupling. The plasma frequency is Drude's, unscreened. All electrons are taken to have one mean free path λ, which isn't calculated. Correlations that make electrons heavier are left out.", "These figures depend on the U, and this method can leave a real Mott insulator metallic.", "These are the figures of the magnetic order that is given, and can change much with that order.", "The remaining notes are on the crystal's structure and ground state.", "r²SCAN+U can choose the wrong magnetic order, or give one to a crystal that really has none."], "caution": "The crystal's structure or ground state is in some doubt; see the notes after the results.", "structure": {"cell": {"a": 5.004, "c": 13.506}, "sites": [["Ni", "3a", 0, 0, 0], ["Ni", "3a", 0, 0, 0.4989], ["Mn", "3a", 0, 0, 0.1995], ["Rh", "3a", 0, 0, 0.6983], ["O", "9b", 0.032, 0.6834, 0.2674], ["O", "9b", 0.0379, 0.3614, 0.77]], "relaxed_in": "r²SCAN+U (U = 2.4 eV on Ni and 1.7 eV on Mn)", "starting_structure": "a calculated one from the Alexandria database"}, "values": {"plasma_frequency_eV": 1.19, "rms_fermi_velocity_1e5_m_per_s": 1.09, "resistivity_times_mean_free_path_1e-16_ohm_m2": 41.0, "lowest_plasma_frequency_eV": 1.1, "highest_plasma_frequency_eV": 1.35, "resistivity_times_mean_free_path_along_best_axis_1e-16_ohm_m2": 33.7, "resistivity_times_mean_free_path_along_worst_axis_1e-16_ohm_m2": 46.0, "spin_polarisation_of_current_percent": 100}, "ground_state": {"method": "r²SCAN+U", "program": "dft", "energy_above_hull_meV_per_atom": 87, "magnetic_order": "ferrimagnetic"}, "notes_on_the_results": {"notes": ["The plasma frequency is 1.10 eV in the ab plane and 1.35 along c, with a root mean square of 1.19.", "The resistivity times λ is 46.0 × 10⁻¹⁶ Ω m² in the ab plane and 33.7 along c, with a harmonic mean of 41.0.", "The mean plasma frequency is 1.19 eV for the majority spin and 0.00 eV for the minority spin, which add in squares. In these sums the two spins have 0.44 and 0.00 states per eV and atom. With one relaxation time, the current's spin polarisation is 100%, in favour of the majority spin.", "The remaining notes are on the crystal's structure and ground state.", "The crystal comes out as a metal with its U, which suits insulators: a U favours moments, and an order of charges or orbitals that would open a gap can be missed.", "The ground state leaves out spin–orbit coupling, which is strong on Rh, and can change or remove the moments, and with them the order and any gap."]}, "run_times": {"this_property": ["r²SCAN+U single point with band energies, 3 runs (10 atoms, 10×10×10 k-mesh, spin-polarised): from 26 s (bands at 125 k-points) to 39 s (bands at 320 k-points) on 16 vCPUs (AMD EPYC), summing to 1.7 min.", "BoltzTraP2, band interpolation and Boltzmann transport, 2 runs (10 atoms, 3 bands): 5 s (125 irreducible k-points) and 6 s (371 irreducible k-points) on 4 vCPUs (AMD EPYC).", "Together these used 28 vCPU-minutes."]}}